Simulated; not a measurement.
{"formula": "BaMgO2", "space_group": "P4/nmm", "property": "point defect", "of": {"defect": "interstitial Ba"}, "method": {"name": "DD-RSH-CAM supercell at one k-point, with the atoms held where r²SCAN left them after a search in PBEsol, and corrected for its size", "program": "VASP 6.6.1, with our DFT code for the band gap and the permittivities, and pydefect 0.10.1 for the correction"}, "notes": ["Charges from +2 to 0 were calculated, in a supercell of 64 atoms whose images lie 11.1 Å apart. There, at one mean-value k-point, away from Γ, VASP relaxed six defect structures with PBEsol, and then, with r²SCAN, the best at each charge that the defect held. A relaxation stops, often at its first step in the second functional, once it is predicted to gain under 4 meV more in the first or 8 meV in the second, and that gain is counted. One that runs out of steps may have up to 50 meV left. The size correction (after Kumagai and Oba) uses a static permittivity of 19.3 to 19.4 by axis.", "VASP then ran DD-RSH-CAM on four of the defect's structures and on the perfect cell, with the atoms held. Those are the states that were stable in r²SCAN or might become so, and the hybrid hasn't tested any other charge. The valence-band top is the perfect cell's highest level, moved by r²SCAN's step from its k-point to the true top, and the gap of 5.7 eV is DD-RSH-CAM's by our DFT code. DD-RSH-CAM's share of exact exchange falls from 100% at short range to 27% at long range, which is the inverse of the crystal's electronic permittivity, and is half way between at 0.3 Å.", "Only its likeliest places were calculated, so a lower one may have been missed. Only the nearest neighbours are listed, so longer bonds may be left out.", "In our tests on nine oxides of Zn, Cd or main-group metals, DD-RSH-CAM's gap was always wider than the measured one, by 0.7 eV on average. So this gap may be too wide, and levels may lie nearer one edge or both than is given.", "The remaining notes are on the crystal's structure and ground state.", "The gap in r²SCAN is typically 20 to 30% too narrow, by our tests."], "caution": "Some of these results are doubtful; see the notes after them.", "values": {"host_band_gap_eV": 5.67, "stable_charges": [2, 1, 0], "further_charges_may_be_stable": true, "transition_levels": [{"charges": "+2/+1", "above_valence_band_eV": 5.22, "below_conduction_band_eV": 0.45}, {"charges": "+1/0", "above_valence_band_eV": null, "below_conduction_band_eV": null}]}, "structure": {"origin_choice": 2, "cell": {"a": 3.935, "c": 7.799}, "sites": [["Ba", "2c", 0.25, 0.25, 0.3227], ["Mg", "2c", 0.25, 0.25, 0.921], ["O", "2a", 0.75, 0.25, 0], ["O", "2c", 0.25, 0.25, 0.6609]], "relaxed_in": "r²SCAN", "starting_structure": "a calculated one from the Alexandria database"}, "ground_state": {"method": "r²SCAN", "program": "our DFT code", "energy_above_hull_meV_per_atom": 35, "magnetic_order": "none"}, "notes_on_the_results": {"notes": ["A carrier that is widely spread in r²SCAN isn't shown to be localised in the hybrid. In so small a cell its exchange with itself and the size correction then make its level too deep, so that isn't settled.", "As the Fermi level rises through the gap, the defect's charge goes from +2 to +1, then 0. (+2/+1) lies 5.22 eV above the valence-band top and 0.45 eV below the conduction-band bottom. (+1/0) isn't settled, and came out 5.48 eV above the valence-band top and 0.18 eV below the conduction-band bottom. No negative state was found to be stable in the gap.", "Counting from the valence-band top, the study from r²SCAN's energies, in HSE06's gap of 4.2 eV, has (+2/+1) at 3.98 eV; (+1/0) not settled. That puts (+2/+1) 0.21 eV below HSE06's conduction-band bottom. That study's energy at a charge of +1 isn't plain r²SCAN's, whose self-interaction tends to spread a carrier. The trapped electron's energy is taken from its orbital, as calculated in the same structure without that carrier. Not all of that study's levels are settled.", "At a charge of +2, it has 4 O at 2.43 Å. At a charge of +1, with one unpaired electron, it has 4 O at 2.46 Å and 4 Ba at 2.99 Å. At a charge of 0, it has 4 O at 2.48 Å and 4 Ba at 2.94 to 2.98 Å.", "No run was made at a negative charge, since the search stops where PBEsol shows no level of the defect's own for more electrons, so such a state isn't ruled out."], "on_the_method": {"known_error": "This sort of defect wasn't checked systematically, but donors' levels deeper than 0.1 eV were 0.4 eV from measured ones on average, and anion vacancies' 0.2 eV."}}, "run_times": {"this_property": ["Our DFT code, r²SCAN DFPT permittivity and Born charges with their ground state (8 atoms, 64 k-points, further k-points of its own for the field's response): 19 s on 4 vCPUs (AMD EPYC).", "Our DFT code, RPA@r²SCAN dielectric matrix at one q-point with its ground state (8 atoms, 4 k-points, 1,084 empty bands, 150 eV screening cutoff): 19 s on 16 vCPUs (Intel Xeon).", "Our DFT code, DD-RSH-CAM single point (8 atoms, 75 k-points): 23 s on 16 vCPUs (Intel Xeon).", "Our DFT code, DD-RSH-CAM's screened stand-in single point with band energies (8 atoms, 75 k-points, bands at 3 k-points): 35 s on 16 vCPUs (Intel Xeon).", "Our DFT code, r²SCAN single point (8 atoms, 64 k-points): 3 s on 4 vCPUs (AMD EPYC).", "Our DFT code, HSE06 single point with band energies (8 atoms, 75 k-points, bands at 3 k-points): 34 s on 16 vCPUs (Intel Xeon).", "Our DFT code, r²SCAN single point with band energies (8 atoms, 144 k-points, bands at 4 k-points): 4 s on 4 vCPUs (AMD EPYC).", "Our DFT code, r²SCAN DFPT Γ-point phonons, permittivity and Born charges with their ground state (8 atoms, 64 k-points, further k-points of its own for the field's response): 36 s on 4 vCPUs (AMD EPYC).", "pydefect, finite-size charge corrections, 13 runs: 2 s each on 4 vCPUs, summing to 26 s.", "Its runs, timed or not, include those on the perfect crystal, and the semilocal search for the defect's structures."]}}